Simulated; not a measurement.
{"formula": "BaSb2S4", "space_group": "Cc", "property": "electric field gradients and quadrupole couplings", "method": {"name": "r²SCAN+rVV10", "program": "dft", "known_error": "In our tests on 74 crystals, 83 quadrupole couplings of various elements lay typically 10% from the measured ones, and within 25% four times in five, though small ones can be far off."}, "notes": ["The gradients are for atoms at rest. Vzz is the tensor's principal value of largest size. A coupling is the size of eQVzz/h, for the isotope's tabulated quadrupole moment Q (Stone, IAEA, INDC(NDS)-0833, 2021). A site's number counts its element's sites in the structure's order.", "Spin–orbit coupling is left out, which can move the gradients at and beside Sb. In our tests it moved some heavy elements' by next to nothing, and Bi's in Bi₂Se₃ by over half.", "The remaining notes are on the crystal's structure and ground state.", "The gap in r²SCAN+rVV10 is typically 20 to 30% too narrow, by our tests."], "caution": "Some of these results are doubtful; see the notes after them.", "values": {"sites": {"Ba": {"Vzz_1e21_V_per_m2": 6.2, "asymmetry": 0.31, "isotope": "137Ba", "quadrupole_coupling_size_MHz": 35.4, "highest_NQR_line_MHz": 18.0}, "Sb1": {"Vzz_1e21_V_per_m2": -20.5, "asymmetry": 0.34, "Vzz_axis": "at 30° to its shortest bond (to S)", "isotope": "121Sb", "quadrupole_coupling_size_MHz": 269, "highest_NQR_line_MHz": 78.8}, "Sb2": {"Vzz_1e21_V_per_m2": -21.5, "asymmetry": 0.49, "Vzz_axis": "at 47° to its shortest bond (to S)", "isotope": "121Sb", "quadrupole_coupling_size_MHz": 283, "highest_NQR_line_MHz": 81.3}, "S1": {"Vzz_1e21_V_per_m2": 10.2, "asymmetry": 0.47, "isotope": "33S", "quadrupole_coupling_size_MHz": 17.2, "highest_NQR_line_MHz": 8.91}, "S2": {"Vzz_1e21_V_per_m2": -12.1, "asymmetry": 0.39, "isotope": "33S", "quadrupole_coupling_size_MHz": 20.2, "highest_NQR_line_MHz": 10.4}, "S3": {"Vzz_1e21_V_per_m2": 11.3, "asymmetry": 0.57, "isotope": "33S", "quadrupole_coupling_size_MHz": 18.9, "highest_NQR_line_MHz": 9.95}, "S4": {"Vzz_1e21_V_per_m2": 9.45, "asymmetry": 0.94, "isotope": "33S", "quadrupole_coupling_size_MHz": 15.9, "highest_NQR_line_MHz": 9.03}}}, "structure": {"cell": {"a": 9.007, "b": 12.47, "c": 8.153, "beta": 122.48}, "sites": [["Ba", "4a", 0, 0.1253, 0], ["Sb", "4a", 0.0204, 0.4934, 0.2437], ["Sb", "4a", 0.3391, 0.2467, 0.8575], ["S", "4a", 0.1185, 0.2621, 0.3787], ["S", "4a", 0.2601, 0.0521, 0.7806], ["S", "4a", 0.2643, 0.4701, 0.0748], ["S", "4a", 0.4181, 0.1923, 0.1965]], "relaxed_in": "r²SCAN+rVV10", "starting_structure": "a calculated one from the Alexandria database"}, "ground_state": {"method": "r²SCAN+rVV10", "program": "dft", "energy_above_hull_meV_per_atom": 88, "magnetic_order": "none"}, "notes_on_the_results": {"notes": ["By Löwdin's projections, Sb1's p orbital along the axis of Vzz holds 0.88 electrons, and the two across it 0.73 each on average; Sb2's p orbital along the axis of Vzz holds 0.94 electrons, and the two across it 0.72 each on average. These counts move charge from anions to cations, so they compare only between sites with like neighbours, and to about 0.03 electron. In our tests such counts followed large changes of a gradient, but not always those of about 10%.", "Where the asymmetry is near 1, Vzz's sign and axis say little.", "The remaining notes are on the crystal's structure and ground state.", "The crystal lies 88 meV per atom above another structure of this formula, a measured one (COD 1536099) in space group P2_1/c."]}, "run_times": {"this_property": ["r²SCAN+rVV10 single point with electric field gradients (14 atoms, 96 k-points): 15 s on 16 vCPUs (AMD EPYC).", "r²SCAN+rVV10 single point (14 atoms, 96 k-points): 19 s on 16 vCPUs (AMD EPYC).", "Together these used 9.1 vCPU-minutes."]}}